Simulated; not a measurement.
{"formula": "Sb2TeSe2", "space_group": "Pnma", "property": "Bader charges", "method": {"name": "r²SCAN+rVV10, with Bader's analysis of the density", "program": "our DFT code", "known_error": "In our tests on over 100 crystals, our DFT code's and VASP's mean charges of an element differed by 0.01 e in the median, and by about 0.3 e at most, in perchlorates, where our DFT code's match a calculation with all the electrons."}, "notes": ["A Bader charge is not an oxidation state: in a salt it's usually smaller, and in an alloy it also counts how the atoms share the space.", "Our own script averages the atoms' charges, and gives any maximum of the density on a bond between two like atoms of a non-metal or metalloid to those atoms.", "The values leave out spin–orbit coupling.", "The remaining notes are on the crystal's structure and ground state.", "Without spin–orbit coupling, a narrow gap in r²SCAN+rVV10 of a compound of Sb, Te, Hg or Tl can be too wide as well as too narrow."], "caution": "The crystal's structure or ground state is in some doubt; see the notes after the results.", "values": {"mean_charges_e": {"Sb": 0.83, "Te": -0.32, "Se": -0.68}, "mean_basin_volumes_Å3": {"Sb": 24.7, "Te": 43.4, "Se": 32.2}}, "structure": {"cell": {"a": 8.672, "b": 5.703, "c": 12.73}, "sites": [["Sb", "4c", 0.1565, 0.25, 0.094], ["Sb", "4c", 0.1473, 0.25, 0.7719], ["Te", "4c", 0.3723, 0.25, 0.9305], ["Se", "4c", 0.3705, 0.25, 0.2387], ["Se", "4c", 0.399, 0.25, 0.5992]], "relaxed_in": "r²SCAN+rVV10", "starting_structure": "a calculated one from the Alexandria database"}, "ground_state": {"method": "r²SCAN+rVV10", "program": "our DFT code", "energy_above_hull_meV_per_atom": 92, "magnetic_order": "none"}, "notes_on_the_results": {"notes": ["The remaining notes are on the crystal's structure and ground state.", "Another structure of this formula, one from the Materials Project in space group R3m, whose strongest bonds, judged by their lengths, form layers, lies 83 meV per atom below the crystal.", "The ground state's band edges weren't searched for again with spin–orbit coupling, so its gap with that may be too wide."]}, "run_times": {"this_property": ["Our DFT code, r²SCAN+rVV10 single point with Bader charges (20 atoms, 60 k-points): 30 s on 16 vCPUs (AMD EPYC)."]}}